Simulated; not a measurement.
{"formula": "Mn3Sn", "space_group": "P6_3/mmc", "property": "sound speeds, the Debye temperature, and rough estimates of the thermal conductivity", "method": {"name": "Christoffel's equation for sound, starting from the crystal as relaxed in r²SCAN", "program": "VASP 6.6.1", "run_in": "r²SCAN", "by_quantity": ["Debye temperature, longitudinal speed of sound, transverse speed of sound: r²SCAN, from the elastic constants"], "in_general": "The elastic constants, from strained cells in the ground state's own method, give the speeds and the Debye temperature. Cahill's model gives the conductivity of a glass, and Slack's formula a rough one for the crystal, with no scattering calculated and the anharmonicity guessed from Poisson's ratio. In our test on 51 measured crystals, with r²SCAN's elastic constants, Slack's was typically off by a factor of 2.6, either way. The ground state's own program gives the stresses. Our own scripts fit the elastic constants to them, and apply the published formulas.", "caveats": ["Real crystals have a little extra Mn on the Sn sites. This is the ideal Mn₃Sn."]}, "structure": {"cell": {"a": 5.801, "c": 4.613}, "sites": [["Mn", "6h", 0.8397, 0.6794, 0.25], ["Sn", "2c", "1/3", "2/3", 0.25]], "relaxed_in": "r²SCAN", "starting_structure": "a measured one from the Crystallography Open Database"}, "values": {"longitudinal_sound_speed_of_a_polycrystal_in_km/s": 4.24, "shear_sound_speed_of_a_polycrystal_in_km/s": 2.47, "Debye_mean_of_the_sound_speeds_in_km/s": 2.73, "highest_sound_speed_in_any_direction_in_km/s": 4.66, "lowest_sound_speed_in_any_direction_in_km/s": 2.41, "acoustic_impedance_of_a_polycrystal_in_MRayl": 29.7, "Debye_temperature_from_the_elastic_constants_in_K": 318, "least_lattice_thermal_conductivity_at_300_K_by_Cahill's_model_in_W/(m_K)": 0.73, "lattice_thermal_conductivity_at_300_K_by_Slack's_formula_in_W/(m_K)": null}, "notes_on_the_results": {"notes": ["Sound, from the elastic constants by VASP's r²SCAN: in a polycrystal 4.24 km/s lengthwise and 2.47 in shear, from a bulk modulus of 68.9 GPa, a shear modulus of 42.6 GPa and a density of 7.00 g/cm³. Its acoustic impedance is 29.7 MRayl.", "The three waves' speeds in km/s are 4.10, 2.45 and 2.41 along a; 4.66, 2.45 and 2.45 along c. Over all directions they range from 2.41 to 4.66.", "Debye temperature: 318 K, from a mean speed of 2.73 km/s, which is over the single crystal's directions and weights the slowest waves most.", "Cahill's model gives 0.73 W/(m K) at 300 K for the conductivity that its lattice would have as a glass, which is roughly the least that it could have.", "In r²SCAN it is a metal, whose electrons carry and scatter heat, so Slack's estimate is left out."], "on_the_method": {"caveats": ["Its ground state is ferrimagnetic by opposed spins, unequal in size or number, on sites that are all alike in the starting structure."]}}, "run_times": {"this_calculation": ["The learned potential PET-OMat, finite-difference Hessian to precondition DFT's relaxation, 7 runs (8 atoms): 9 s each on 4 vCPUs (Intel Xeon), summing to 63 s.", "VASP, r²SCAN relaxation in a fixed cell for the elastic constants, 7 runs (8 atoms, 2,160 k-points, spin-polarised): from 32 min (2 steps) to 2.9 h (4 steps) on 32 vCPUs, summing to 13 h.", "Together these used 423 vCPU-hours."]}}